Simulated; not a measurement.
{"formula": "Ni6Cu2N", "space_group": "Fm-3m", "property": "optical response and colour of a metal", "method": {"name": "r²SCAN", "program": "dft", "known_error": "In our tests on 21 metals, its reflectance near 633 nm missed the measured one by 4 percentage points in the median, but by 19 to 28 in copper, TiN and AuAl₂, and in an earlier test by 38 in VN."}, "notes": ["The spectrum is that of independent particles, without local fields or spin–orbit coupling. The free electrons' damping isn't calculated, but taken as 0.1 eV. The transitions between bands are smeared by 0.1 eV, and their lifetimes, which would smooth peaks and dips, are left out.", "A reflectance is a flat surface's at normal incidence, and the colour is that of its mirror reflection in daylight. They and ε are means over polarisations. The film is free-standing and has that mean ε, and the sunlight is AM1.5G. The sphere is far smaller than the wavelength, and a value for a range is a mean over photon energy. The dip is the lowest clear local minimum from 390 to 750 nm, and its place is only rough.", "r²SCAN puts the filled d bands of Cu too high, so any transitions from them begin too low, in a true metal by some tenths of an eV.", "The lowest plasmon is taken as the first energy at which ε₁ rises through zero with an ε₂ under 2, or under 5 if that zero is sharp."], "structure": {"cell": {"a": 7.17}, "sites": [["Ni", "24e", 0.2569, 0, 0], ["Cu", "8c", 0.25, 0.25, 0.25], ["N", "4a", 0, 0, 0]], "relaxed_in": "r²SCAN", "starting_structure": "a calculated one from the Alexandria database"}, "values": {"unscreened_plasma_energy_of_free_electrons_eV": 3.37, "lowest_plasmon_eV": null, "interband_onset_eV": null, "reflectance_percent": {"450 nm": 54, "550 nm": 50, "633 nm": 55, "650 nm": 56}, "permittivity_at_633_nm": {"ε1": -3.1, "ε2": 18}, "dip_in_reflectance": {"wavelength_nm": 530, "reflectance_percent": 50}, "interband_ε2": {"0.5 eV": 137, "0.75 eV": 53, "1 eV": 35, "1.25 eV": 23, "1.5 eV": 21, "2 eV": 17, "3 eV": 12, "5 eV": 8.2}, "plasmonic_quality_−ε1/ε2_at_633_nm": 0.17, "colour_CIELAB": {"L*": 77, "a*": 4, "b*": -2, "C*": 5}, "sunlight_absorbed_by_an_opaque_piece_percent": 40, "daylight_through_a_10_nm_film_percent": 27, "absorption_of_a_small_sphere_in_water_um2_per_um3": {"400 to 700 nm": 17, "700 to 1350 nm": 6.0}, "mean_interband_ε2_from_800_to_2500_nm": 45}, "ground_state": {"method": "r²SCAN", "program": "dft", "energy_above_hull_meV_per_atom": 18, "magnetic_order": "none"}, "notes_on_the_results": {"notes": ["The mean ε₁ first rises through zero at 0.27 eV, but with an ε₂ of 160 that is too damped to count as a plasmon. The mean ε has no plasmon up to 24 eV.", "The mean ε₂ of the transitions between bands is already over 1 at 0.3 eV, the lowest energy that is looked at, so no onset is given.", "Between 0.5 and 5 eV, a small sphere of it in water absorbs with its most prominent peak at 4.44 eV, where its cross-section for each volume is 58 μm² per μm³ and ε is −1.1 + 7.5i. The sphere's plasmon needs ε₁ near −3.5 and a small ε₂."]}, "run_times": {"this_property": ["r²SCAN single point with independent-particle optics (9 atoms, 9×9×9 k-mesh, 142 bands, k·p interpolation between the k-points): 81 s on 4 vCPUs (AMD EPYC)."]}}